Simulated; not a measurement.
{"material": "amorphous Ta₀.₉Si₀.₁O₂.₄₅ on Ge", "family": "amorphous insulators on silicon, germanium and other cubic channels", "design": {"channel": "Ge", "host": "Ta", "guest": "Si", "share": 0.1, "nitrogen": 0}, "what": "one periodic stack of amorphous Ta₀.₉Si₀.₁O₂.₄₅ and Ge(001), with two interfaces", "formula": "Ta32Ge88O104Si4", "method": "A stack is periodic, with two abrupt interfaces on Ge(001), and has no native oxide, interlayer, hydrogen or fixed charge. The insulator has just enough extra anions to take the electrons of the faces' cut bonds. The insulator was melted and quenched between the faces by the learned potential PET-MAD, with every mass set to 25 u, under restraints that keep the channel whole, its back bonds free of anions, the anions apart and the film unpolarised. Then r²SCAN relaxed it for up to about eight steps at one k-point, with the channel's inner planes held, and lined up the two sides by the potentials at their atoms. The insulator's edges are medians over 6 cells of the glass alone, which PET-MAD quenched and r²SCAN relaxed. They are from PBE0 with 1/ε∞ of exact exchange, in one snapshot of PET-MAD's zero-point and 300 K vibrations. The channel's edges are HSE06's at r²SCAN's lattice, with the valence edge raised as spin–orbit coupling raises r²SCAN's. The code is our DFT code, but for the channel's lattice and spin–orbit shift and the glass's ε∞, which are VASP's.", "check_against_measurements": {"summary": "This method failed its check, against internal photoemission from one group on 12 channels and photoemission from seven groups on silicon. Between channels, a change in the insulator's conduction edge over the channel's valence edge was 0.68 eV off (root mean square), where 0.5 was allowed and predicting no change gives 0.70. A change of insulator was 0.69 eV off for electrons, against 0.64, and 0.87 for holes, against 0.92. Without silica, both were about twice as far off as predicting no change. Against internal photoemission, the conduction edges of insulators other than silica lay 0.5 eV too low on silicon, on average, and 0.5 eV too high on germanium. Barriers for holes were 0.7 eV too high on average, and Al₂O₃'s and HfO₂'s on silicon 0.9 to 2.3 eV too high. Nine of the alloy channels weren't compared, SiGe among them. The channel's gap, which the barrier for electrons subtracts, is unchecked, as are the density, the permittivity and the bonds.", "properties": {}}, "caveats": ["The potential feels no long-range field, and it sets where the ions near the interface end up, and so the interface's dipole. Melting eight pairs again in r²SCAN moved their mean barriers by up to 0.7 eV, and the standard errors leave that out.", "A stack has a gap if r²SCAN gives it over 0.3 eV at its one k-point. The others are averaged in, and the mean is unsound if they are the majority.", "By our own rule, a cell is partly crystallised if its cations' strongest Bragg peak is over half a perfect crystal's. Glassy ones have 0.15 to 0.4 of it, and some lie between.", "The hybrid's gaps of these glasses can miss those of real films by about 2 eV either way. Silica's is 9.9 eV against a measured 8.9 (Afanas'ev and Stesmans, 2000)."], "this_stack": {"electron_barrier_ev": 1.094, "hole_barrier_ev": 4.078, "r2scan_gap_at_one_k_point_ev": 0.717}, "mean_of_all_stacks": {"electron_barrier_ev": 1.651, "hole_barrier_ev": 3.52, "percent_with_a_gap": 100.0}, "partly_crystallised": false, "strongest_bragg_peak_of_the_cations": 0.283, "mean_atom_of_the_channel_faces": {"bonds_to_insulator_anions": 2.312, "bonds_to_insulator_cations": 0.0, "bonds_along_the_face": 0.0, "share_with_under_four_bonds": 0.0}, "largest_force_left_ev_angstrom": 0.104, "quench_ps": 13.8, "structure_from_learned_potential": {"lattice_angstrom": [[11.361, 0.0, 0.0], [0.0, 11.361, 0.0], [0.0, 0.0, 32.407]], "sites_fractional": [["Ge", 0.9923, 0.0164, 0.4406], ["Ge", 0.2845, 0.2846, 0.4354], ["Ge", 0.0239, 0.5125, 0.4351], ["Ge", 0.2232, 0.7302, 0.4266], ["Ge", 0.5166, 0.0393, 0.4483], ["Ge", 0.7293, 0.2351, 0.433], ["Ge", 0.5, 0.5022, 0.4458], ["Ge", 0.7026, 0.7422, 0.4462], ["Ge", 0.1299, 0.3734, 0.3912], ["Ge", 0.3833, 0.1318, 0.3959], ["Ge", 0.12, 0.8906, 0.3935], ["Ge", 0.3793, 0.6168, 0.3943], ["Ge", 0.6172, 0.383, 0.3959], ["Ge", 0.8624, 0.1179, 0.3913], ["Ge", 0.6096, 0.8847, 0.3993], ["Ge", 0.8648, 0.6335, 0.4019], ["Ge", 0.9974, 0.246, 0.3512], ["Ge", 0.2554, 0.0067, 0.3518], ["Ge", 0.9942, 0.7528, 0.3533], ["Ge", 0.2524, 0.5, 0.3491], ["Ge", 0.5032, 0.2534, 0.3506], ["Ge", 0.7411, 0.991, 0.3505], ["Ge", 0.4976, 0.7516, 0.3525], ["Ge", 0.7506, 0.5039, 0.3537], ["Ge", 0.125, 0.125, 0.3067], ["Ge", 0.375, 0.375, 0.3067], ["Ge", 0.125, 0.625, 0.3067], ["Ge", 0.375, 0.875, 0.3067], ["Ge", 0.625, 0.125, 0.3067], ["Ge", 0.875, 0.375, 0.3067], ["Ge", 0.625, 0.625, 0.3067], ["Ge", 0.875, 0.875, 0.3067], ["Ge", 0.0, 0.0, 0.2629], ["Ge", 0.25, 0.25, 0.2629], ["Ge", 0.0, 0.5, 0.2629], ["Ge", 0.25, 0.75, 0.2629], ["Ge", 0.5, 0.0, 0.2629], ["Ge", 0.75, 0.25, 0.2629], ["Ge", 0.5, 0.5, 0.2629], ["Ge", 0.75, 0.75, 0.2629], ["Ge", 0.125, 0.375, 0.2191], ["Ge", 0.375, 0.125, 0.2191], ["Ge", 0.125, 0.875, 0.2191], ["Ge", 0.375, 0.625, 0.2191], ["Ge", 0.625, 0.375, 0.2191], ["Ge", 0.875, 0.125, 0.2191], ["Ge", 0.625, 0.875, 0.2191], ["Ge", 0.875, 0.625, 0.2191], ["Ge", 0.0, 0.25, 0.1753], ["Ge", 0.25, 0.0, 0.1753], ["Ge", 0.0, 0.75, 0.1753], ["Ge", 0.25, 0.5, 0.1753], ["Ge", 0.5, 0.25, 0.1753], ["Ge", 0.75, 0.0, 0.1753], ["Ge", 0.5, 0.75, 0.1753], ["Ge", 0.75, 0.5, 0.1753], ["Ge", 0.125, 0.125, 0.1315], ["Ge", 0.375, 0.375, 0.1315], ["Ge", 0.125, 0.625, 0.1315], ["Ge", 0.375, 0.875, 0.1315], ["Ge", 0.625, 0.125, 0.1315], ["Ge", 0.875, 0.375, 0.1315], ["Ge", 0.625, 0.625, 0.1315], ["Ge", 0.875, 0.875, 0.1315], ["Ge", 0.0014, 0.9993, 0.087], ["Ge", 0.2505, 0.2457, 0.0846], ["Ge", 0.002, 0.5019, 0.0893], ["Ge", 0.2531, 0.753, 0.0855], ["Ge", 0.4956, 0.9972, 0.0859], ["Ge", 0.7518, 0.2485, 0.09], ["Ge", 0.4924, 0.5057, 0.0876], ["Ge", 0.75, 0.7542, 0.0864], ["Ge", 0.1205, 0.3802, 0.0444], ["Ge", 0.3685, 0.1113, 0.0386], ["Ge", 0.1057, 0.8552, 0.0432], ["Ge", 0.3881, 0.6386, 0.0384], ["Ge", 0.6124, 0.3646, 0.0516], ["Ge", 0.8885, 0.1435, 0.046], ["Ge", 0.6254, 0.8765, 0.0409], ["Ge", 0.8754, 0.621, 0.0461], ["Ge", 0.9735, 0.2999, 0.9927], ["Ge", 0.2336, 0.9688, 0.9952], ["Ge", 0.9986, 0.7071, 0.9899], ["Ge", 0.244, 0.5143, 0.0011], ["Ge", 0.5063, 0.243, 0.9995], ["Ge", 0.7412, 0.0321, 0.0069], ["Ge", 0.5558, 0.7211, 0.9897], ["Ge", 0.7365, 0.4921, 0.012], ["O", 0.3696, 0.0484, 0.8063], ["Ta", 0.2814, 0.6886, 0.7501], ["O", 0.3592, 0.735, 0.8901], ["O", 0.2815, 0.2689, 0.8132], ["Ta", 0.6837, 0.1396, 0.8402], ["O", 0.2721, 0.7937, 0.4735], ["O", 0.9222, 0.1168, 0.6033], ["O", 0.709, 0.1053, 0.7309], ["O", 0.6046, 0.2934, 0.8199], ["Ta", 0.1469, 0.2944, 0.8459], ["O", 0.6144, 0.489, 0.7566], ["O", 0.3788, 0.3924, 0.4549], ["O", 0.4769, 0.7342, 0.6532], ["O", 0.4863, 0.5556, 0.9207], ["O", 0.8547, 0.8213, 0.9014], ["O", 0.3099, 0.3519, 0.5455], ["Ta", 0.0837, 0.7581, 0.8353], ["Ta", 0.5436, 0.3092, 0.6259], ["O", 0.6206, 0.428, 0.6669], ["O", 0.0229, 0.4282, 0.4826], ["O", 0.5541, 0.8771, 0.7485], ["O", 0.5658, 0.7566, 0.5759], ["O", 0.1474, 0.398, 0.6805], ["Ta", 0.277, 0.8661, 0.9094], ["Ta", 0.4277, 0.4126, 0.9348], ["O", 0.3013, 0.122, 0.5526], ["Ta", 0.9699, 0.2814, 0.5016], ["O", 0.7687, 0.3607, 0.8939], ["O", 0.4208, 0.1752, 0.9505], ["O", 0.4007, 0.3762, 0.9926], ["O", 0.6553, 0.1502, 0.9826], ["O", 0.7175, 0.2837, 0.6169], ["O", 0.9542, 0.9105, 0.4807], ["O", 0.0723, 0.6247, 0.6546], ["O", 0.828, 0.292, 0.4696], ["O", 0.7921, 0.9564, 0.9627], ["O", 0.6588, 0.6023, 0.9832], ["O", 0.3766, 0.9824, 0.8924], ["O", 0.2289, 0.2251, 0.7291], ["O", 0.1697, 0.6709, 0.7963], ["O", 0.2094, 0.1835, 0.8916], ["Ta", 0.5605, 0.7603, 0.7011], ["Ta", 0.0914, 0.5242, 0.9207], ["O", 0.4312, 0.0721, 0.7304], ["Ta", 0.9851, 0.831, 0.5304], ["O", 0.9, 0.2047, 0.9519], ["O", 0.6032, 0.0315, 0.8069], ["O", 0.9476, 0.506, 0.8811], ["O", 0.3173, 0.7986, 0.5496], ["Si", 0.2497, 0.7217, 0.5159], ["O", 0.6252, 0.9888, 0.5535], ["O", 0.9257, 0.7036, 0.8353], ["Ta", 0.01, 0.4721, 0.6617], ["Ta", 0.5282, 0.6913, 0.8851], ["O", 0.0291, 0.8545, 0.6548], ["O", 0.8209, 0.236, 0.8216], ["Ta", 0.3941, 0.7651, 0.6013], ["O", 0.0007, 0.2625, 0.8839], ["O", 0.7877, 0.8875, 0.6064], ["O", 0.5281, 0.5592, 0.8407], ["O", 0.1583, 0.8797, 0.868], ["Ta", 0.7135, 0.4772, 0.7082], ["O", 0.7823, 0.48, 0.8219], ["O", 0.5539, 0.7698, 0.9371], ["O", 0.0313, 0.4045, 0.9532], ["O", 0.8204, 0.0217, 0.831], ["O", 0.5291, 0.8156, 0.8425], ["Ta", 0.6238, 0.4535, 0.8123], ["Ta", 0.0666, 0.1432, 0.9254], ["O", 0.0997, 0.2535, 0.5415], ["O", 0.6353, 0.1365, 0.4607], ["O", 0.609, 0.9113, 0.6749], ["O", 0.5147, 0.4188, 0.5853], ["Ta", 0.8513, 0.1804, 0.7105], ["O", 0.2432, 0.2136, 0.4814], ["O", 0.0272, 0.8943, 0.8008], ["Ta", 0.4026, 0.4886, 0.5441], ["O", 0.5821, 0.3341, 0.9486], ["O", 0.2444, 0.7758, 0.6314], ["O", 0.5619, 0.1677, 0.6656], ["O", 0.7, 0.6446, 0.8853], ["O", 0.4245, 0.3147, 0.7466], ["O", 0.3838, 0.6028, 0.5876], ["O", 0.1063, 0.6703, 0.886], ["Ta", 0.4566, 0.0521, 0.5574], ["O", 0.9642, 0.4253, 0.6098], ["O", 0.514, 0.5045, 0.5022], ["O", 0.4246, 0.94, 0.5973], ["Ta", 0.8601, 0.6598, 0.8879], ["O", 0.3917, 0.329, 0.8873], ["Si", 0.2377, 0.2339, 0.5308], ["Ta", 0.8902, 0.3647, 0.8494], ["O", 0.9504, 0.1256, 0.7518], ["O", 0.9986, 0.8463, 0.964], ["O", 0.9272, 0.2787, 0.6678], ["O", 0.4568, 0.021, 0.4982], ["O", 0.8095, 0.3779, 0.9821], ["O", 0.9338, 0.6285, 0.9423], ["O", 0.5303, 0.1453, 0.8706], ["O", 0.9693, 0.0158, 0.9109], ["Ta", 0.6871, 0.8392, 0.5544], ["O", 0.1822, 0.0104, 0.9431], ["O", 0.4401, 0.68, 0.7306], ["O", 0.282, 0.5189, 0.735], ["O", 0.7755, 0.3274, 0.7264], ["O", 0.3051, 0.8464, 0.9681], ["O", 0.6787, 0.8051, 0.4966], ["Ta", 0.8745, 0.2738, 0.606], ["O", 0.0122, 0.9274, 0.5746], ["O", 0.0146, 0.1401, 0.4735], ["O", 0.6193, 0.6148, 0.4426], ["O", 0.1016, 0.1937, 0.9783], ["Ta", 0.3468, 0.1815, 0.7671], ["Si", 0.901, 0.9122, 0.9355], ["Ta", 0.7393, 0.2573, 0.9374], ["O", 0.2634, 0.4838, 0.9454], ["O", 0.8502, 0.7565, 0.5453], ["Ta", 0.3008, 0.3724, 0.7068], ["O", 0.0267, 0.3673, 0.8135], ["O", 0.1153, 0.6332, 0.4484], ["O", 0.8712, 0.2963, 0.5487], ["O", 0.7302, 0.1344, 0.8979], ["Ta", 0.4758, 0.9164, 0.7993], ["O", 0.2903, 0.5865, 0.5148], ["O", 0.1681, 0.4311, 0.8776], ["Ta", 0.9615, 0.044, 0.804], ["Ta", 0.9185, 0.9597, 0.6264], ["O", 0.0791, 0.1308, 0.8267], ["O", 0.1294, 0.6222, 0.9757], ["Ta", 0.5758, 0.0505, 0.7032], ["O", 0.3963, 0.3519, 0.6609], ["Si", 0.1327, 0.7561, 0.6607], ["O", 0.6839, 0.653, 0.703], ["O", 0.8772, 0.5123, 0.6927], ["O", 0.1087, 0.7244, 0.5287], ["Ta", 0.3894, 0.1546, 0.8963], ["O", 0.8668, 0.044, 0.6748], ["O", 0.1861, 0.7535, 0.7088], ["O", 0.5081, 0.1863, 0.5866], ["O", 0.343, 0.8165, 0.7824]]}, "structure_after_r2scan": {"lattice_angstrom": [[11.361, 0.0, 0.0], [0.0, 11.361, 0.0], [0.0, 0.0, 32.407]], "sites_fractional": [["Ge", 0.0051, 0.0163, 0.4373], ["Ge", 0.2824, 0.2818, 0.4331], ["Ge", 0.0262, 0.5147, 0.4328], ["Ge", 0.2295, 0.7265, 0.4253], ["Ge", 0.5182, 0.035, 0.4463], ["Ge", 0.7345, 0.226, 0.4311], ["Ge", 0.5033, 0.4939, 0.443], ["Ge", 0.7021, 0.7341, 0.4448], ["Ge", 0.1262, 0.3706, 0.3907], ["Ge", 0.3839, 0.1301, 0.3953], ["Ge", 0.128, 0.8873, 0.3924], ["Ge", 0.3827, 0.6135, 0.3932], ["Ge", 0.6249, 0.3777, 0.3958], ["Ge", 0.8655, 0.1098, 0.3901], ["Ge", 0.61, 0.8788, 0.3995], ["Ge", 0.8654, 0.6324, 0.4018], ["Ge", 0.9955, 0.244, 0.3501], ["Ge", 0.2575, 0.0068, 0.3502], ["Ge", 0.9947, 0.7529, 0.353], ["Ge", 0.2518, 0.4985, 0.3487], ["Ge", 0.5049, 0.253, 0.3502], ["Ge", 0.7389, 0.9873, 0.3496], ["Ge", 0.4968, 0.751, 0.3511], ["Ge", 0.7516, 0.5036, 0.3528], ["Ge", 0.125, 0.125, 0.3067], ["Ge", 0.375, 0.375, 0.3067], ["Ge", 0.125, 0.625, 0.3067], ["Ge", 0.375, 0.875, 0.3067], ["Ge", 0.625, 0.125, 0.3067], ["Ge", 0.875, 0.375, 0.3067], ["Ge", 0.625, 0.625, 0.3067], ["Ge", 0.875, 0.875, 0.3067], ["Ge", 0.0, 0.0, 0.2629], ["Ge", 0.25, 0.25, 0.2629], ["Ge", 0.0, 0.5, 0.2629], ["Ge", 0.25, 0.75, 0.2629], ["Ge", 0.5, 0.0, 0.2629], ["Ge", 0.75, 0.25, 0.2629], ["Ge", 0.5, 0.5, 0.2629], ["Ge", 0.75, 0.75, 0.2629], ["Ge", 0.125, 0.375, 0.2191], ["Ge", 0.375, 0.125, 0.2191], ["Ge", 0.125, 0.875, 0.2191], ["Ge", 0.375, 0.625, 0.2191], ["Ge", 0.625, 0.375, 0.2191], ["Ge", 0.875, 0.125, 0.2191], ["Ge", 0.625, 0.875, 0.2191], ["Ge", 0.875, 0.625, 0.2191], ["Ge", 0.0, 0.25, 0.1753], ["Ge", 0.25, 0.0, 0.1753], ["Ge", 0.0, 0.75, 0.1753], ["Ge", 0.25, 0.5, 0.1753], ["Ge", 0.5, 0.25, 0.1753], ["Ge", 0.75, 0.0, 0.1753], ["Ge", 0.5, 0.75, 0.1753], ["Ge", 0.75, 0.5, 0.1753], ["Ge", 0.125, 0.125, 0.1315], ["Ge", 0.375, 0.375, 0.1315], ["Ge", 0.125, 0.625, 0.1315], ["Ge", 0.375, 0.875, 0.1315], ["Ge", 0.625, 0.125, 0.1315], ["Ge", 0.875, 0.375, 0.1315], ["Ge", 0.625, 0.625, 0.1315], ["Ge", 0.875, 0.875, 0.1315], ["Ge", 0.0004, 0.9997, 0.0869], ["Ge", 0.2495, 0.2455, 0.0847], ["Ge", 0.0018, 0.5021, 0.089], ["Ge", 0.2563, 0.751, 0.0861], ["Ge", 0.496, 0.9943, 0.086], ["Ge", 0.7534, 0.2471, 0.0895], ["Ge", 0.4954, 0.5026, 0.0878], ["Ge", 0.7501, 0.7549, 0.0865], ["Ge", 0.1261, 0.3857, 0.0437], ["Ge", 0.3615, 0.102, 0.0394], ["Ge", 0.11, 0.8553, 0.0444], ["Ge", 0.3947, 0.6393, 0.0386], ["Ge", 0.6105, 0.3591, 0.0502], ["Ge", 0.8918, 0.1446, 0.0441], ["Ge", 0.6292, 0.8806, 0.0396], ["Ge", 0.8728, 0.6203, 0.0454], ["Ge", 0.9875, 0.2994, 0.9926], ["Ge", 0.2337, 0.9583, 0.9946], ["Ge", 0.0011, 0.719, 0.9947], ["Ge", 0.2447, 0.5278, 0.0027], ["Ge", 0.5005, 0.226, 0.0019], ["Ge", 0.7416, 0.0395, 0.0051], ["Ge", 0.5589, 0.7234, 0.9896], ["Ge", 0.7325, 0.4921, 0.0125], ["O", 0.3797, 0.0491, 0.8098], ["Ta", 0.3019, 0.6888, 0.7488], ["O", 0.369, 0.7367, 0.8845], ["O", 0.2962, 0.2718, 0.8136], ["Ta", 0.6957, 0.1489, 0.8397], ["O", 0.2885, 0.7833, 0.4719], ["O", 0.9523, 0.1134, 0.6011], ["O", 0.7394, 0.0942, 0.7282], ["O", 0.6156, 0.3025, 0.8241], ["Ta", 0.1684, 0.2991, 0.8498], ["O", 0.641, 0.4805, 0.7548], ["O", 0.359, 0.4127, 0.442], ["O", 0.4947, 0.7314, 0.6536], ["O", 0.4854, 0.557, 0.9124], ["O", 0.8527, 0.8249, 0.9012], ["O", 0.3149, 0.3459, 0.5486], ["Ta", 0.1024, 0.7686, 0.8339], ["Ta", 0.5648, 0.296, 0.6263], ["O", 0.6438, 0.4213, 0.6646], ["O", 0.0232, 0.4284, 0.4803], ["O", 0.5805, 0.8753, 0.7472], ["O", 0.5911, 0.7528, 0.5757], ["O", 0.1694, 0.3889, 0.6798], ["Ta", 0.2681, 0.8449, 0.9083], ["Ta", 0.4369, 0.4126, 0.9326], ["O", 0.3143, 0.1159, 0.5532], ["Ta", 0.9799, 0.2782, 0.4974], ["O", 0.803, 0.3754, 0.8962], ["O", 0.4442, 0.153, 0.9511], ["O", 0.413, 0.3595, 0.9881], ["O", 0.6593, 0.1654, 0.983], ["O", 0.7379, 0.268, 0.6168], ["O", 0.978, 0.9178, 0.4806], ["O", 0.0946, 0.6132, 0.6522], ["O", 0.8336, 0.2779, 0.4691], ["O", 0.7771, 0.9694, 0.9578], ["O", 0.6532, 0.5986, 0.982], ["O", 0.3708, 0.9699, 0.8966], ["O", 0.2524, 0.2189, 0.7293], ["O", 0.1926, 0.678, 0.7959], ["O", 0.2191, 0.174, 0.8924], ["Ta", 0.5826, 0.7551, 0.7008], ["Ta", 0.1022, 0.5345, 0.9226], ["O", 0.4577, 0.0634, 0.7376], ["Ta", 0.0094, 0.8271, 0.5277], ["O", 0.9109, 0.2106, 0.9517], ["O", 0.6182, 0.0431, 0.8033], ["O", 0.9745, 0.5211, 0.8787], ["O", 0.3462, 0.7879, 0.5472], ["Si", 0.2719, 0.7126, 0.5147], ["O", 0.6408, 0.9853, 0.5521], ["O", 0.9471, 0.7134, 0.838], ["Ta", 0.0316, 0.4595, 0.6594], ["Ta", 0.5375, 0.6951, 0.8831], ["O", 0.0525, 0.8441, 0.6515], ["O", 0.8315, 0.2526, 0.8216], ["Ta", 0.4178, 0.7553, 0.5999], ["O", 0.0183, 0.2668, 0.8846], ["O", 0.8121, 0.8886, 0.604], ["O", 0.5454, 0.5721, 0.8348], ["O", 0.1682, 0.8978, 0.8629], ["Ta", 0.7365, 0.4713, 0.7058], ["O", 0.8003, 0.491, 0.8234], ["O", 0.5558, 0.768, 0.9361], ["O", 0.0404, 0.4147, 0.9533], ["O", 0.8364, 0.0373, 0.8287], ["O", 0.5386, 0.8251, 0.84], ["Ta", 0.6434, 0.4604, 0.8116], ["Ta", 0.0733, 0.1394, 0.9256], ["O", 0.1107, 0.2436, 0.537], ["O", 0.6341, 0.1349, 0.4586], ["O", 0.6293, 0.907, 0.6739], ["O", 0.5327, 0.403, 0.5852], ["Ta", 0.8777, 0.1754, 0.7079], ["O", 0.2778, 0.2118, 0.4819], ["O", 0.0414, 0.8951, 0.7971], ["Ta", 0.4185, 0.4726, 0.544], ["O", 0.5964, 0.3512, 0.9374], ["O", 0.265, 0.7615, 0.6277], ["O", 0.575, 0.1591, 0.6686], ["O", 0.7081, 0.647, 0.8851], ["O", 0.4444, 0.3132, 0.7483], ["O", 0.4133, 0.5943, 0.5862], ["O", 0.1394, 0.6979, 0.8906], ["Ta", 0.4696, 0.0436, 0.5564], ["O", 0.9855, 0.4173, 0.6067], ["O", 0.5167, 0.459, 0.4989], ["O", 0.4404, 0.9318, 0.5963], ["Ta", 0.869, 0.6648, 0.8884], ["O", 0.3907, 0.3147, 0.8907], ["Si", 0.2507, 0.2265, 0.5304], ["Ta", 0.9112, 0.3729, 0.8497], ["O", 0.9769, 0.1299, 0.7503], ["O", 0.9778, 0.8563, 0.9684], ["O", 0.9529, 0.2751, 0.6653], ["O", 0.467, 0.0109, 0.4976], ["O", 0.8135, 0.3843, 0.9822], ["O", 0.9463, 0.638, 0.941], ["O", 0.5385, 0.1326, 0.8692], ["O", 0.9667, 0.0187, 0.9107], ["Ta", 0.7077, 0.8381, 0.5522], ["O", 0.1749, 0.0007, 0.9442], ["O", 0.4639, 0.6767, 0.7317], ["O", 0.304, 0.5166, 0.7336], ["O", 0.7963, 0.3194, 0.7229], ["O", 0.3013, 0.8348, 0.9668], ["O", 0.6972, 0.8063, 0.4947], ["Ta", 0.8955, 0.2667, 0.6031], ["O", 0.0371, 0.9238, 0.5718], ["O", 0.0384, 0.1498, 0.4645], ["O", 0.6115, 0.6136, 0.4523], ["O", 0.1139, 0.1977, 0.9769], ["Ta", 0.3651, 0.182, 0.7694], ["Si", 0.8919, 0.9195, 0.9353], ["Ta", 0.7481, 0.2742, 0.9377], ["O", 0.2736, 0.4957, 0.9482], ["O", 0.8719, 0.758, 0.5425], ["Ta", 0.3225, 0.3681, 0.7068], ["O", 0.0514, 0.3701, 0.8154], ["O", 0.1172, 0.6344, 0.4474], ["O", 0.8844, 0.2874, 0.5464], ["O", 0.7401, 0.1528, 0.8964], ["Ta", 0.4907, 0.9252, 0.7968], ["O", 0.3135, 0.5771, 0.5141], ["O", 0.1853, 0.438, 0.8802], ["Ta", 0.9805, 0.0478, 0.8025], ["Ta", 0.9462, 0.9544, 0.6236], ["O", 0.0929, 0.135, 0.8265], ["O", 0.1324, 0.6308, 0.9781], ["Ta", 0.5987, 0.0401, 0.7058], ["O", 0.419, 0.3445, 0.6614], ["Si", 0.1545, 0.7442, 0.6578], ["O", 0.7054, 0.6468, 0.7011], ["O", 0.9002, 0.5044, 0.6905], ["O", 0.1323, 0.7186, 0.5286], ["Ta", 0.401, 0.1354, 0.8977], ["O", 0.8979, 0.0402, 0.6724], ["O", 0.2087, 0.7462, 0.7057], ["O", 0.5233, 0.1735, 0.5882], ["O", 0.3602, 0.8276, 0.7755]]}, "definitions": "The barrier for holes is the channel's valence edge less the insulator's, and that for electrons is the insulator's conduction edge less the channel's. By our own rule, the glass's valence edge passes over one filled level for every 20 anions, which in oxides usually puts it 0.2 to 0.7 eV under the highest, and with nitrogen can put it further. Its conduction edge passes over up to as many empty levels that are spread over fewer than ten atoms.", "run_times": ["r²SCAN and HSE06 on the channel's crystal in our DFT code (8 atoms): 44 s on 16 vCPUs (Intel Xeon).", "melt, quench and vibrations of the glass with PET-MAD, 6 runs (100 atoms): 1,555 to 1,980 s each on 4 vCPUs (AMD EPYC).", "r²SCAN relaxation of the glass in our DFT code, 6 runs (100 atoms): 198 to 371 s each on 16 vCPUs (AMD EPYC, Intel Xeon).", "levels of the glass in our DFT code, once with HSE06 and twice with dielectric-dependent PBE0, 6 runs (100 atoms): 230 to 503 s each on 16 vCPUs (AMD EPYC, Intel Xeon).", "melt and quench of the insulator on the channel with PET-MAD, 10 runs (228 atoms): 847 to 4,644 s each on 16 vCPUs (AMD EPYC, Intel Xeon).", "r²SCAN relaxation of the stack in our DFT code, 10 runs (228 atoms): 261 to 422 s each on 16 vCPUs (AMD EPYC, Intel Xeon)."]}